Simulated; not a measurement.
{"formula": "BaAgScSe3", "space_group": "P2_1/m", "property": "point defect", "of": {"defect": "Ba vacancy"}, "method": {"name": "HSE06 supercell at one k-point, with the atoms held where r²SCAN+rVV10 left them after a search in PBEsol, and corrected for its size", "program": "VASP 6.6.1, with our DFT code for the band gap and the permittivities, and pydefect 0.10.1 for the correction"}, "notes": ["Charges from +4 to −2 were calculated, in a supercell of 48 atoms whose images lie 10.5 Å apart. There, at one mean-value k-point, away from Γ, VASP relaxed 36 defect structures with PBEsol, and then, with r²SCAN+rVV10, the best at each charge that the defect held. A relaxation stops, often at its first step in the second functional, once it is predicted to gain under 4 meV more in the first or 8 meV in the second, and that gain is counted. One that runs out of steps may have up to 50 meV left. The size correction (after Kumagai and Oba) uses a static permittivity of 13.0 to 18.9 by axis.", "At a charge of 0 or above, the vacancy's holes can bond the anions around it in many ways. So further starting structures brought those anions together, or moved one towards the empty site. The most promising new structures, if any, were also relaxed in r²SCAN+rVV10, and count where it finds them clearly lower. A still lower one isn't ruled out.", "A shallow level's depth isn't the hybrid's own, since the model takes its mass and permittivity from the study in r²SCAN.", "The remaining notes are on the crystal's structure and ground state.", "r²SCAN+rVV10 puts Cu's and Ag's filled d levels too high, so such a compound's gap is typically 0.6 to 1.1 eV too narrow, and can close."], "caution": "Some of these results are doubtful; see the notes after them.", "structure": {"cell": {"a": 8.223, "b": 4.133, "c": 9.457, "beta": 107.6}, "sites": [["Ag", "2e", 0.0871, 0.25, 0.0933], ["Ba", "2e", 0.2249, 0.25, 0.7607], ["Sc", "2e", 0.6813, 0.25, 0.6533], ["Se", "2e", 0.1038, 0.25, 0.3732], ["Se", "2e", 0.544, 0.25, 0.3568], ["Se", "2e", 0.7278, 0.25, 0.9533]], "relaxed_in": "r²SCAN+rVV10", "starting_structure": "a calculated one from the Alexandria database"}, "values": {"host_band_gap_eV": 1.41, "stable_charges": [0, -1, -2], "transition_levels": [{"charges": "0/-1", "above_valence_band_eV": 0.03, "below_conduction_band_eV": 1.39, "kind": "shallow acceptor"}, {"charges": "-1/-2", "above_valence_band_eV": 0.11, "below_conduction_band_eV": 1.3, "kind": "shallow acceptor"}]}, "ground_state": {"method": "r²SCAN+rVV10", "program": "our DFT code", "energy_above_hull_meV_per_atom": 0, "magnetic_order": "none"}, "notes_on_the_results": {"notes": ["VASP then ran HSE06 on two of the defect's structures and on the perfect cell, with the atoms held. Those are the states that were stable in r²SCAN or might become so, and the hybrid hasn't tested any other charge. The valence-band top is the perfect cell's highest level, moved by r²SCAN's step from its k-point to the true top, and the gap of 1.4 eV is HSE06's by our DFT code.", "As the Fermi level rises through the gap, the defect's charge goes from 0 to −1, then −2. (0/−1) is shallow: no deeper state of its hole was found, and a hydrogen-like model with a calculated band mass of 0.52 free-electron masses binds it by roughly 0.027 eV. (−1/−2) is shallow: no deeper state of its hole was found, and a hydrogen-like model with a calculated band mass of 0.52 free-electron masses binds it by roughly 0.11 eV. No positive state was found to be stable in the gap.", "Counting from the valence-band top, the study from r²SCAN+rVV10's energies, in the same gap, has (0/−1) shallow, about 0.027 eV from the valence-band top by a hydrogen-like model; (−1/−2) shallow, about 0.11 eV from the valence-band top by a hydrogen-like model.", "At a charge of −2, its 7 nearest Se (at first 3.22 to 3.49 Å away) move by under 0.05 Å on average, and its 3 nearest Ag (at first 3.65 to 3.86 Å away) move by under 0.05 Å on average.", "In HSE06 some of the charge is in a band at a charge of −1, so that state is left out.", "These further numbers aren't settled. A state at a charge of −1 isn't counted, since some of the charge is in a band. If it is counted, then by HSE06's own states, at −1 and −2, (−1/−2) lies 0.15 eV above the valence-band top. The energy of so spread a hole depends on the cell. At its one k-point, the perfect crystal's highest filled level lies 0.34 eV below the valence-band top, and the hole gains up to 0.11 eV by exchange with itself.", "Another form of this crystal is 4 meV per atom lower, so this one may be unstable to a distortion that this supercell can't hold."], "on_the_method": {"known_error": "This sort of defect wasn't checked systematically, but donors' levels deeper than 0.1 eV were 0.3 eV from measured ones on average, and anion vacancies' 0.5 eV."}}, "run_times": {"this_property": ["Our DFT code, r²SCAN single point, 2 runs (12 atoms): 12 s (36 k-points) and 22 s (120 k-points) on 4 vCPUs (AMD EPYC).", "Our DFT code, r²SCAN single point with band energies (12 atoms, 80 k-points, bands at 141 k-points): 20 s on 16 vCPUs (AMD EPYC).", "Our DFT code, r²SCAN single point with band energies (12 atoms, 80 k-points, bands at 21 k-points): 25 s on 4 vCPUs (AMD EPYC).", "Our DFT code, HSE06 single point with band energies (12 atoms, 48 k-points, bands at 1 k-point): 3.1 min on 16 vCPUs (AMD EPYC).", "Our DFT code, r²SCAN single point with band energies (12 atoms, 70 k-points, bands at 4 k-points): 17 s on 4 vCPUs (AMD EPYC).", "Our DFT code, r²SCAN DFPT Γ-point phonons, permittivity and Born charges with their ground state (12 atoms, 80 k-points, further k-points of its own for the field's response): 2.4 min on 16 vCPUs (AMD EPYC).", "pydefect, finite-size charge corrections, 27 runs: 2 to 3 s each on 4 vCPUs, summing to 57 s.", "Its runs, timed or not, include those on the perfect crystal, and the semilocal search for the defect's structures."]}}